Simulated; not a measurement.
{"formula": "Mn5Si3", "space_group": "I4/mcm", "property": "altermagnetism and spin splitting", "method": {"name": "r²SCAN", "program": "dft", "known_error": "Its classing of a given order agreed with a second analysis for all 137 antiferromagnets in our tests, so it is as sure as the calculated order and structure."}, "notes": ["The remaining notes are on the crystal's structure and ground state.", "r²SCAN can give a metal moments that are too large, or that the real one lacks, and can choose the wrong order.", "r²SCAN's large moments on Mn made several metals' volumes over 5% too large in our tests."], "caution": "The crystal's structure or ground state is in some doubt; see the notes after the results.", "values": {"is_altermagnet": false, "largest_spin_moment_within_a_sphere_μB": 3.12, "best_other_order_less_best_altermagnet_meV_per_magnetic_atom": -65}, "measured": ["Measured on Mn5Si3 (P63/mcm): ordered moment 2.3 μB (for Mn, the largest of the sites' moments)."], "structure": {"cell": {"a": 6.207, "c": 10.675}, "sites": [["Mn", "4c", 0, 0, 0], ["Mn", "16l", 0.1585, 0.6585, 0.1552], ["Si", "4a", 0, 0, 0.25], ["Si", "8h", 0.3633, 0.8633, 0]], "relaxed_in": "r²SCAN", "starting_structure": "a calculated one from the Open Quantum Materials Database"}, "ground_state": {"method": "r²SCAN", "program": "dft", "energy_above_hull_meV_per_atom": 68, "magnetic_order": "antiferromagnetic"}, "notes_on_the_results": {"notes": ["In the calculated order, spins are opposed in all of the Mn2–Mn2 pairs at 2.58 Å and in none at 2.78 Å. An element's sites are numbered as they come in the structure. The real crystal's pattern can be another.", "It isn't an altermagnet, since a translation takes one spin's atoms to the other's, which makes the two spins' bands the same at every k-point. Of the orders that were searched, the best altermagnet lies 65 meV per Mn higher. That compares the best order of each sort on the structure and k-points of the search's rougher runs, and so leaves out what each gains by relaxing.", "The remaining notes are on the crystal's structure and ground state.", "The crystal lies 68 meV per atom above another structure of this formula, a measured one (COD 9016260) in space group P6_3/mcm.", "Against the structure on which the magnetic orders were first compared, the lowest one's relaxation strains the crystal by up to 2.3%."]}}